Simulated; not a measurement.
{"formula": "Sr2YMoO6", "space_group": "C2/m", "property": "electronic permittivity and Born charges", "method": {"name": "HSE06 perturbation theory, with the ions held, on the structure from r²SCAN+U (U = 2.7 eV on Mo), in its magnetic order and averaged over that order's domains", "program": "dft", "known_error": "In our tests of HSE06 on 15 magnetic insulators, beside four in which it gave no value or didn't finish, the electronic permittivity was typically 6% from the measured one, and no crystal's mean error was much over 10%, except in two compounds of Eu, whose values were 20 and 51% too high, but no tested crystal had a moment on a 4d or 5d metal."}, "notes": ["The indices and the reflectance, at normal incidence, hold well below the gap and above the vibrations, and the polarisability is by Clausius and Mossotti's relation. A single permittivity is a mean over directions, and the single index and the reflectance follow from the mean electronic permittivity. The principal indices are listed lowest first, and the birefringence is their spread.", "Tensors have x along a and y in the plane of a and b, and a Born tensor is that of the atom at its site's listed position, with a row for each direction of the field. An element's sites are numbered in the structure's order.", "The structure's stability wasn't tested in HSE06.", "The remaining notes are on the crystal's structure and ground state.", "The gap in r²SCAN+U may be too narrow, but a U on Mo or W can also open a gap in a crystal that is really a metal.", "r²SCAN+U can choose the wrong magnetic order, or give one to a crystal that really has none.", "A U can give moments to a compound with one d electron that really has none, as it does the metal SrVO₃, and VO₂, whose ions really pair."], "caution": "Some of these results are doubtful; see the notes after them.", "values": {"electronic_permittivity": 4.34, "refractive_index": 2.08, "principal_refractive_indices": [2.077, 2.083, 2.088], "birefringence": 0.011, "reflectance_below_the_gap": 0.123, "electronic_polarisability_Å3_per_formula_unit": 17.6, "electronic_permittivity_tensor": [[4.31, 0, -0.01], [0, 4.34, 0], [-0.01, 0, 4.36]], "born_charges_e": [{"site": "Sr", "mean": 2.5, "tensor": [[2.5, 0, 0.05], [0, 2.5, 0], [-0.1, 0, 2.52]]}, {"site": "Y", "mean": 4.71, "tensor": [[4.49, 0, -0.56], [0, 4.66, 0], [0.59, 0, 4.96]]}, {"site": "Mo", "mean": 6.51, "tensor": [[6.74, 0, 0.83], [0, 6.01, 0], [0.35, 0, 6.76]]}, {"site": "O1", "mean": -2.78, "tensor": [[-3.3, 0, -1.5], [0, -1.63, 0], [-1.46, 0, -3.42]]}, {"site": "O2", "mean": -2.66, "tensor": [[-2.41, 0.99, 0.66], [0.95, -3.1, -1.0], [0.55, -0.95, -2.48]]}]}, "structure": {"cell": {"a": 9.956, "b": 5.865, "c": 5.883, "beta": 125.62}, "sites": [["Sr", "4i", 0.2477, 0, 0.7316], ["Y", "2a", 0, 0, 0], ["Mo", "2d", 0, 0.5, 0.5], ["O", "4i", 0.2726, 0, 0.1864], ["O", "8j", 0.049, 0.2604, 0.3128]], "relaxed_in": "r²SCAN+U (U = 2.7 eV on Mo)", "starting_structure": "a calculated one, made by putting other elements into a structure from the Materials Project or the Crystallography Open Database and relaxing it with the learned potential PET-OMat"}, "ground_state": {"method": "r²SCAN+U", "program": "dft", "energy_above_hull_meV_per_atom": 0, "magnetic_order": "antiferromagnetic"}, "notes_on_the_results": {"notes": ["Where the gap without exact exchange is narrow or closed, as it is here, HSE06's electronic permittivity can be far off."]}, "run_times": {"this_property": ["HSE06 single point (20 atoms, 36 k-points, spin-polarised): 8.6 min on 16 vCPUs (Intel Xeon).", "HSE06 DFPT permittivity and Born charges with their ground state (20 atoms, 36 k-points, further k-points of its own for the field's response, spin-polarised): 8.3 min on 32 vCPUs (AMD EPYC).", "Together these used 6.7 vCPU-hours."]}}